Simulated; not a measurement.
{"formula": "Sc3MgPd4", "space_group": "R-3m", "property": "electric field gradients and quadrupole couplings", "method": {"name": "r²SCAN", "program": "our DFT code", "known_error": "In our tests on 74 crystals, 83 quadrupole couplings of various elements lay typically 10% from the measured ones, and within 25% four times in five, though small ones can be far off."}, "notes": ["The gradients are for atoms at rest. Vzz is the tensor's principal value of largest size. A coupling is the size of eQVzz/h, for the isotope's tabulated quadrupole moment Q (Stone, IAEA, INDC(NDS)-0833, 2021). A site's number counts its element's sites in the structure's order."], "caution": "Some of these results are doubtful; see the notes after them.", "values": {"sites": {"Sc1": {"Vzz_1e21_V_per_m2": 0.26, "asymmetry": 0.0, "Vzz_axis": "along c (towards a neighbouring Pd)", "isotope": "45Sc", "quadrupole_coupling_size_MHz": 1.38, "highest_NQR_line_MHz": 0.296}, "Sc2": {"Vzz_1e21_V_per_m2": 0.17, "asymmetry": 0.0, "Vzz_axis": "along c (towards a neighbouring Pd)", "isotope": "45Sc", "quadrupole_coupling_size_MHz": 0.929, "highest_NQR_line_MHz": 0.199}, "Mg": {"Vzz_1e21_V_per_m2": 0.0}, "Pd1": {"Vzz_1e21_V_per_m2": 3.36, "asymmetry": 0.0, "isotope": "105Pd", "quadrupole_coupling_size_MHz": 53.6, "highest_NQR_line_MHz": 16.1}, "Pd2": {"Vzz_1e21_V_per_m2": -1.46, "asymmetry": 0.0, "isotope": "105Pd", "quadrupole_coupling_size_MHz": 23.2, "highest_NQR_line_MHz": 6.97}}}, "structure": {"cell": {"a": 4.619, "c": 22.581}, "sites": [["Sc", "3a", 0, 0, 0], ["Sc", "6c", 0, 0, 0.2466], ["Mg", "3b", 0, 0, 0.5], ["Pd", "6c", 0, 0, 0.1228], ["Pd", "6c", 0, 0, 0.373]], "relaxed_in": "r²SCAN", "starting_structure": "a guess, made by putting other elements into another crystal's structure, and relaxing or resizing it with learned potentials"}, "ground_state": {"method": "r²SCAN", "program": "our DFT code", "energy_above_hull_meV_per_atom": 0, "magnetic_order": "none"}, "notes_on_the_results": {"notes": ["At Sc1, a coarser mesh of k-points changes the gradient by 9%.", "At Sc2, a coarser mesh of k-points changes the gradient by 6%.", "At Mg, Vzz is under 0.005 in size, and is counted as zero.", "The gradient at Pd1 and Pd2 is what is left of large parts that cancel. In our repeats of gradients over 0.3 × 10²¹ V/m² that passed our other checks, our DFT code's and VASP's sizes differed by over a quarter at 3 of 36 sites of Pd and 12 of 55 of Pt.", "At Pd1 and Pd2, a coarser mesh of k-points may change the gradient by up to a quarter, or by 0.04 × 10²¹ V/m² where it is small."]}, "run_times": {"this_property": ["Our DFT code, r²SCAN single point with electric field gradients (8 atoms, 2,916 k-points): 12 s on 16 vCPUs (AMD EPYC).", "Our DFT code, r²SCAN single point with electric field gradients (8 atoms, 1,372 k-points): 22 s on 4 vCPUs (AMD EPYC).", "Together these used 4.7 vCPU-minutes."]}}